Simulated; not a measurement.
{"formula": "CaSb10O10S6", "space_group": "C2/c", "property": "point defect", "of": {"defect": "Li on Ca's site"}, "method": {"name": "r²SCAN supercell at one k-point, searched from several starting structures in PBEsol, corrected for its size, and set against HSE06's band edges", "program": "VASP 6.6.1, with our DFT code for the band edges and the permittivity, and pydefect 0.10.1 for the correction", "known_error": "Twenty-four acceptors' levels were 0.26 eV from measured ones on average, and mostly too deep; formation energies were 0.5 eV off for Schottky and Frenkel pairs, nearly all in halides, and a like calculation of neutral oxygen vacancies was 0.8 eV off."}, "notes": ["Charges from +1 to −1 were calculated, in a supercell of 108 atoms whose images lie 11.4 Å apart. There, at one mean-value k-point, away from Γ, VASP relaxed nine defect structures with PBEsol, and then, with r²SCAN, the best at each charge that the defect held. A relaxation stops, often at its first step in the second functional, once it is predicted to gain under 4 meV more in the first or 8 meV in the second, and that gain is counted. One that runs out of steps may have up to 50 meV left. The size correction (after Kumagai and Oba) uses a static permittivity taken as 15 to 26 by axis. In our DFT code's perturbation theory with r²SCAN a polar vibration is too near zero in frequency to fix the permittivity, and that vibration is taken as real and very soft.", "The remaining notes are on the crystal's structure and ground state.", "The gap in r²SCAN is typically 20 to 30% too narrow, by our tests."], "caution": "Some of these results are doubtful; see the notes after them.", "values": {"host_band_gap_eV": 2.5, "stable_charges": [0, -1], "further_charges_may_be_stable": true, "transition_levels": [{"charges": "0/-1", "above_valence_band_eV": null, "below_conduction_band_eV": null}], "formation_energy_with_fermi_level_at_valence_band_top_eV": {"0": null, "-1": 1.83}, "formation_energy_with_fermi_level_in_mid_gap_eV": 0.58, "growth_for_these_energies": {"favours_the_defect": "most", "chemical_potentials_from_elements_at_0_K_eV": {"Li": -2.37, "Ca": -5.16}, "in_equilibrium_with": ["solid Sb₂O₃ from the Materials Project", "solid Sb₂OS₂ from the Materials Project", "solid Li₂SO₄ from the Materials Project", "solid Li₂Sb₄O₇ (structure by analogy)"]}}, "structure": {"cell": {"a": 25.599, "b": 5.721, "c": 17.142, "beta": 117.58}, "sites": [["Ca", "4e", 0, 0.0513, 0.25], ["Sb", "8f", 0.0484, 0.4932, 0.9096], ["Sb", "8f", 0.0601, 0.056, 0.0836], ["Sb", "8f", 0.097, 0.3885, 0.7501], ["Sb", "8f", 0.1638, 0.1131, 0.4503], ["Sb", "8f", 0.2261, 0.4095, 0.1324], ["O", "8f", 0.0242, 0.1698, 0.4815], ["O", "8f", 0.0298, 0.3844, 0.1796], ["O", "8f", 0.0438, 0.1439, 0.6637], ["O", "8f", 0.0615, 0.2808, 0.8251], ["O", "8f", 0.0824, 0.2451, 0.3717], ["S", "8f", 0.1723, 0.0722, 0.3119], ["S", "8f", 0.1751, 0.2533, 0.6417], ["S", "8f", 0.2043, 0.4836, 0.9742]], "relaxed_in": "r²SCAN", "starting_structure": "a measured one from the Crystallography Open Database"}, "ground_state": {"method": "r²SCAN", "program": "our DFT code", "energy_above_hull_meV_per_atom": 0, "magnetic_order": "none"}, "notes_on_the_results": {"notes": ["The perfect crystal gains by a distortion that a defect or a carrier set off in another calculation, so it is probably unstable at 0 K, and these numbers are for the undistorted form.", "Aligned by the mean electrostatic potential, HSE06's valence-band top lies 0.31 eV below r²SCAN's, and its conduction-band bottom 0.18 eV above r²SCAN's, whose gap is 2.02 eV with the supercell's settings. These values leave out spin–orbit coupling, which narrows the ground state's gap by 0.04 eV. Unless it is said below, a deep level stays put while those edges move, so its depth changes by that edge's shift.", "The level (0/−1) isn't settled: at a charge of 0, no state was found that holds its hole, but with a calculated band mass of 3.6 free-electron masses that would be bound too tightly for a hydrogen-like model. It isn't known whether the defect can turn positive.", "At a charge of −1, it has 5 O at 2.04 to 2.60 Å, where Ca had 8 O at 2.42 to 2.55 Å (of which 3 O are now 2.73 to 3.14 Å away), and lies 0.5 Å off the site.", "These further numbers aren't settled. With a calculated band mass of 3.6 free-electron masses, a hydrogen-like model would bind the hole at a charge of 0 by roughly 0.13 eV, though it doesn't hold for so tight an orbit.", "These numbers aren't settled, and are only for information. With the Fermi level at the valence-band top, the formation energy came out at 1.70 eV or less at a charge of 0. A bound isn't a run's energy, but that of the next charge with a weakly bound carrier added.", "With the Fermi level at the valence-band top, the formation energy is 2.96 eV at a charge of +1. By these runs that charge is never stable, and in a larger cell the defect may not keep it.", "O₂ is taken as no richer than at 1000 K and 1 bar, and all else is at 0 K. With the Fermi level less than 0.67 eV below the conduction-band bottom its energy is below zero, so it would form until it had pushed the Fermi level back.", "Only the nearest neighbours are listed, so longer bonds may be left out. HSE06 often makes so wide a gap too narrow, by a few tenths of an eV or, in the widest, by over 2 eV, so levels may lie further from one edge or both than is given, and one just inside the true gap may be missed. The edges' error also passes into the formation energies of charged states, and of those with a shallow or localised carrier."]}, "run_times": {"this_property": ["Our DFT code, HSE06 single point with band energies (54 atoms, 5 k-points, bands at 4 k-points): 12 min on 32 vCPUs (AMD EPYC).", "Our DFT code, r²SCAN single point with band energies (54 atoms, 24 k-points, bands at 4 k-points): 27 s on 16 vCPUs (AMD EPYC).", "Our DFT code, r²SCAN DFPT Γ-point phonons, permittivity and Born charges with their ground state (54 atoms, 24 k-points, further k-points of its own for the field's response): 15 min on 16 vCPUs (AMD EPYC).", "Our DFT code, r²SCAN DFPT Γ-point phonons with their ground state (54 atoms, 60 k-points): 40 min on 16 vCPUs (AMD EPYC).", "pydefect, finite-size charge corrections, 8 runs: 2 to 4 s each on 4 vCPUs, summing to 21 s.", "Its runs, timed or not, include those on the perfect crystal, and any on an element, but not those behind its hull of competing phases."]}}